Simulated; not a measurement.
{"material": "amorphous AlN", "defect": "interstitial N", "method": "These results are calculated by density functional theory, in the hybrid HSE06 unless a key names another functional. The film is modelled by 6 periodic cells, with no surface, which were chosen from 12 for a low energy and a wide gap. First the learned potential PET-MAD-S 1.6 quenched them from the melt at about 100 K/ps, with springs to keep hot anions from pairing. r²SCAN then aged each by keeping whichever of over 100 local disturbances lowered it, and r²SCAN+rVV10 relaxed it to zero stress. Plain r²SCAN then relaxed its atoms once more. Each site is a random hollow of a cell. The film only relaxes about the defect, and isn't melted or annealed with it. The search can move the defect by a bond or more, and to another place at each charge. Our plane-wave PAW DFT code relaxed each charge at fixed volume and spin, first in r²SCAN (500 eV) from distorted starts and from the neighbouring charges' structures, and then in HSE06 (450 eV) from the best of those, at the k-point (¼, ¼, ¼), with Γ too for the band edges. Spin–orbit coupling and zero-point motion are left out. Charged cells have Kumagai and Oba's correction, and vertical levels that of Gake et al., both in our own code, with the film's dielectric constants from perturbation theory in r²SCAN, at Γ in one to three of its cells.", "known_error": "In our tests, mostly on vacancies, H and main-group guests in oxides and nitrides, a site's thermodynamic level in HSE06 moved by 0.05 eV in VASP at the same structures (root mean square), by 0.2 in a cell four times as large, and by 0.2 with 60% more starts, which moved a mean of six sites by 0.1. Most hardly moved, and a few by 1 eV or more. Those starts moved HSE06's vertical levels by 0.4 eV, and formation energies in both HSE06 and r²SCAN by 0.2, apart from two sites in Si₃N₄. Where we compared them, HSE06's gaps of such cells lay from about 1.5 eV under measured ones (SiO₂ and AlN) to about 1 over (Nb₂O₅), so whether a level near an edge is in a real film's gap isn't settled.", "check_against_measurements": "We found no measured level of an identified defect in an amorphous nitride. In HSE06, eleven vertical levels in amorphous oxides were 0.9 eV from measured absorption, photoemission and detrapping energies (root mean square), which misses our bar of 0.6, though an absorption also has the attraction that these leave out. The error in a change was 1.2 eV, against 2.1 for predicting none. HSE06's thermodynamic levels in two silicate glasses failed against redox potentials in melts: under 80% of pairs were in order, and changes were worse than predicting none. A melt compensates each charge and these cells don't, and the errors follow the defect's charge, by about 1 eV for each unit.", "definitions": "A level is the Fermi level at which two relaxed charges are equal in energy, whatever barrier lies between them. A vertical level keeps the atoms of its first charge, and has no attraction between electron and hole. Each method's edges are its own highest filled and lowest empty levels of the same cell with nothing added. They can be tail states, and they and the film's own traps can lie on the miscoordinated atoms that a fast quench leaves. U is the level at which a charge gains an electron less that at which it loses one. It is given only at sites where every carrier is on or beside the defect, so its mean needn't be the difference of the mean levels. A carrier counts as spread if under about half of it lies in a sphere of 15 atoms' volume. So small a cell can't hold a shallow, hydrogen-like state. A state with no unpaired electron is spin-restricted. Each method has its own state of each charge, which is the lowest that it found, except that one with a spread carrier has to be 0.7 eV lower to count, and one with a carrier trapped elsewhere 0.5 eV. Charges that weren't tried can be lower, as the film itself can trap further carriers. A bond is any contact within 0.45 Å of the covalent radii's sum that no third atom bridges at over 80°. Formation energies have the Fermi level at the method's own valence edge, and exchange atoms with N₂ molecules. They leave out what the glass itself gained, where undoing the defect shows a gain. An atom's spin or share is that in its Voronoi cell.", "charges_tried": ["+1", "0", "−1", "−2", "−3"], "site": "1 of 6", "place_angstrom": [2.55, 4.67, 0.42], "the_host_cells_atoms_by_number_of_bonds_in_r2scan": {"Al": {"3": 3, "4": 49, "5": 2}, "N": {"3": 2, "4": 51, "5": 1}}, "structure_before_relaxing_made_from_the_r2scan_host": {"lattice_angstrom": [[10.972, -0.127, -0.09], [-0.129, 10.337, -0.141], [-0.092, -0.14, 10.443]], "positions_angstrom": {"Al1": [5.47, 5.63, 4.34], "Al2": [7.01, 1.34, 4.86], "Al3": [6.74, 2.03, 1.72], "Al4": [10.19, 6.32, 4.29], "Al5": [3.84, 8.6, 9.27], "Al6": [10.75, 4.83, 9.37], "Al7": [0.8, 8.57, 9.4], "Al8": [9.38, 4.44, 1.67], "Al9": [1.65, 6.93, 5.14], "Al10": [2.84, 5.23, 2.66], "Al11": [7.05, 6.81, 0.55], "Al12": [7.99, 4.62, 7.83], "Al13": [0.64, 9.15, 3.95], "Al14": [5.4, 4.92, 1.94], "Al15": [9.89, 7.21, 7.39], "Al16": [7.62, 1.52, 7.86], "Al17": [5.3, 0.27, 7.46], "Al18": [8.82, 9.22, 3.79], "Al19": [3.38, 9.88, 4.87], "Al20": [5.1, 5.78, 8.97], "Al21": [0.51, 3.76, 3.93], "Al22": [2.85, 6.71, 0.05], "Al23": [0.71, 2.56, 0.64], "Al24": [5.67, 0.58, 10.02], "Al25": [2.01, 1.23, 3.03], "Al26": [10.78, 9.93, 0.9], "Al27": [3.81, 2.55, 0.87], "Al28": [4.61, 7.52, 6.63], "Al29": [10.83, 4.55, 6.49], "Al30": [7.0, 8.49, 8.48], "Al31": [8.34, 4.03, 4.35], "Al32": [1.98, 2.13, 6.27], "Al33": [9.34, 7.15, -0.18], "Al34": [4.79, 7.89, 2.25], "Al35": [5.08, 0.34, 2.57], "Al36": [6.36, 3.67, 9.68], "Al37": [7.57, 9.3, 1.2], "Al38": [2.52, 3.76, 8.76], "Al39": [2.58, 9.75, 1.14], "Al40": [0.64, 7.19, 1.79], "Al41": [4.37, 2.76, 3.86], "Al42": [7.81, 6.54, 2.83], "Al43": [3.14, 4.66, 5.68], "Al44": [10.6, 0.41, 8.47], "Al45": [9.1, 2.41, 10.29], "Al46": [0.74, 9.64, 6.51], "Al47": [8.67, 9.6, 6.28], "Al48": [2.26, 6.15, 7.94], "Al49": [7.73, 6.75, 5.73], "Al50": [2.4, 0.83, 9.16], "Al51": [5.85, 8.85, 4.79], "Al52": [9.99, 1.54, 5.62], "Al53": [9.47, 1.6, 2.7], "Al54": [5.18, 3.38, 6.76], "N55": [8.71, 6.1, 1.23], "N56": [3.77, 8.3, 0.71], "N57": [3.51, 0.99, 1.84], "N58": [4.13, 0.13, 9.01], "N59": [1.88, 8.89, 5.3], "N60": [8.19, 7.98, 7.05], "N61": [5.94, 7.04, 5.39], "N62": [6.19, 1.79, 6.59], "N63": [10.28, 0.98, 10.23], "N64": [6.8, 0.02, 8.61], "N65": [6.06, 4.54, 7.99], "N66": [1.33, 0.89, 7.56], "N67": [0.32, 3.02, 5.7], "N68": [9.24, 0.91, 7.22], "N69": [8.5, 4.9, 6.07], "N70": [7.76, 8.08, 10.09], "N71": [6.0, 5.39, 0.2], "N72": [1.4, 10.07, 10.19], "N73": [8.68, 7.36, 4.2], "N74": [1.93, 4.93, 4.28], "N75": [0.96, 4.72, 8.14], "N76": [0.52, 7.38, 3.55], "N77": [1.17, 9.91, 2.4], "N78": [2.24, 7.64, 8.94], "N79": [10.5, 3.85, 0.26], "N80": [7.4, 9.87, 4.85], "N81": [2.93, 1.44, 4.68], "N82": [0.0, 6.48, 6.11], "N83": [4.41, 6.22, 2.89], "N84": [2.27, 2.5, 10.09], "N85": [6.92, 4.95, 3.31], "N86": [10.84, 8.04, 0.34], "N87": [8.68, 2.14, 4.41], "N88": [3.38, 5.31, 9.24], "N89": [8.44, 2.71, 1.56], "N90": [4.63, 9.35, 6.15], "N91": [3.94, 3.73, 2.26], "N92": [9.92, 4.64, 3.47], "N93": [5.26, 7.59, 8.43], "N94": [9.4, 5.9, 8.72], "N95": [4.79, 4.11, 5.09], "N96": [5.9, 1.79, 3.42], "N97": [3.23, 3.27, 7.09], "N98": [8.01, 3.02, 8.94], "N99": [3.1, 6.41, 6.32], "N100": [10.26, 9.9, 5.0], "N101": [9.12, 10.03, 2.12], "N102": [0.51, 2.34, 2.6], "N103": [4.54, 9.26, 3.49], "N104": [6.39, 0.22, 1.23], "N105": [1.79, 5.93, 1.28], "N106": [6.67, 7.82, 2.07], "N107": [5.6, 2.51, 0.18], "N108": [10.71, 8.84, 7.85], "N109": [2.55, 4.67, 0.42]}}, "gap_in_hse06_ev": 3.72, "gap_in_r2scan_ev": 2.96, "levels": [{"charges": "+1/0", "above_valence_edge_in_hse06_ev": 1.24, "below_conduction_edge_in_hse06_ev": 2.49, "above_valence_edge_in_r2scan_ev": 0.59}, {"charges": "0/−1", "above_valence_edge_in_hse06_ev": 1.49, "below_conduction_edge_in_hse06_ev": 2.23, "above_valence_edge_in_r2scan_ev": 0.87}, {"charges": "−1/−2", "above_valence_edge_in_hse06_ev": 2.41, "below_conduction_edge_in_hse06_ev": 1.31, "above_valence_edge_in_r2scan_ev": 1.59}, {"charges": "−2/−3", "above_valence_edge_in_hse06_ev": 2.0, "below_conduction_edge_in_hse06_ev": 1.72, "above_valence_edge_in_r2scan_ev": 1.51}, {"charges": "−1/−3", "above_valence_edge_in_hse06_ev": 2.21, "below_conduction_edge_in_hse06_ev": 1.52, "above_valence_edge_in_r2scan_ev": 1.55}], "vertical_levels": [{"from_charge": "+1", "to_charge": "0", "above_valence_edge_in_hse06_ev": 2.71, "below_conduction_edge_in_hse06_ev": 1.02}, {"from_charge": "0", "to_charge": "−1", "above_valence_edge_in_hse06_ev": 2.9, "below_conduction_edge_in_hse06_ev": 0.82}, {"from_charge": "−2", "to_charge": "−1", "above_valence_edge_in_hse06_ev": 0.42, "below_conduction_edge_in_hse06_ev": 3.3}, {"from_charge": "−2", "to_charge": "−3", "above_valence_edge_in_hse06_ev": 3.27, "below_conduction_edge_in_hse06_ev": 0.45}, {"from_charge": "−3", "to_charge": "−2", "above_valence_edge_in_hse06_ev": 1.02, "below_conduction_edge_in_hse06_ev": 2.71}], "u_by_charge_in_hse06_ev": {"0": 0.26, "−1": 0.92, "−2": -0.41}, "states_in_hse06": [{"charge": "+1", "unpaired_electrons": 0, "carriers": "on or beside the defect", "lowest_of_the_charges_tried_at_fermi_levels": "below 1.24 eV", "formation_energy_in_hse06_ev": 0.68, "formation_energy_in_r2scan_ev": 1.21, "correction_included_in_hse06_ev": 0.28, "bonds_of_the_added_N": "N at 1.26, Al at 1.87, Al at 1.92 Å", "N_atoms_that_moved_over_1.2_angstrom_and_may_have_moved_the_defect": 1, "new_bonds_between_anions": ["N105–N109 at 1.26 Å"], "other_minima": [{"uncorrected_energy_over_this_in_hse06_ev": 0.33, "unpaired_electrons": 2, "carriers": "some trapped elsewhere in the film"}, {"uncorrected_energy_over_this_in_hse06_ev": 0.43, "unpaired_electrons": 2}, {"uncorrected_energy_over_this_in_hse06_ev": 0.54, "unpaired_electrons": 0}], "unpaired_electrons_tried_in_either_method": [0, 2], "starts": {"HSE06": 4, "r²SCAN": 25}, "largest_force_ev_per_angstrom": 0.025, "relaxed_positions_of_atoms_that_moved_over_0.15_angstrom": {"Al6": [10.84, 4.93, 9.46], "Al10": [2.93, 5.2, 2.83], "Al22": [3.01, 6.72, -0.03], "Al33": [9.28, 7.26, -0.37], "Al40": [-0.28, 7.09, 1.85], "N55": [8.9, 6.22, 1.3], "N105": [0.84, 5.91, 0.83], "N109": [2.01, 5.81, 1.26]}}, {"charge": "0", "unpaired_electrons": 1, "carriers": "on or beside the defect", "lowest_of_the_charges_tried_at_fermi_levels": "above 1.24 eV and below 1.49 eV", "formation_energy_in_hse06_ev": 1.92, "formation_energy_in_r2scan_ev": 1.81, "bonds_of_the_added_N": "N at 1.38, Al at 1.90, Al at 1.92, Al at 2.07 Å", "N_atoms_that_moved_over_1.2_angstrom_and_may_have_moved_the_defect": 1, "new_bonds_between_anions": ["N105–N109 at 1.38 Å"], "atoms_with_most_spin": [{"atom": "N105", "spin": 0.67, "from_the_added_atom_angstrom": 1.4, "bonds": "N at 1.38, Al at 1.89, Al at 1.98 Å"}, {"atom": "N109", "spin": 0.18}], "unpaired_electrons_tried_in_either_method": [1, 3], "starts": {"HSE06": 2, "r²SCAN": 31}, "largest_force_ev_per_angstrom": 0.033, "relaxed_positions_of_atoms_that_moved_over_0.15_angstrom": {"Al6": [10.86, 4.97, 9.51], "Al10": [2.96, 5.07, 2.82], "Al22": [2.73, 6.83, -0.01], "Al23": [0.98, 3.17, 0.93], "Al33": [9.29, 7.27, -0.37], "Al40": [-0.02, 7.11, 1.69], "N55": [8.95, 6.24, 1.29], "N63": [10.0, 0.75, 10.13], "N76": [0.49, 7.32, 3.42], "N86": [10.73, 8.17, 0.23], "N105": [1.69, 4.95, 1.42], "N109": [1.17, 5.99, 0.68]}}, {"charge": "−1", "unpaired_electrons": 0, "carriers": "on or beside the defect", "lowest_of_the_charges_tried_at_fermi_levels": "above 1.49 eV and below 2.21 eV", "formation_energy_in_hse06_ev": 3.42, "formation_energy_in_r2scan_ev": 2.68, "correction_included_in_hse06_ev": -0.03, "bonds_of_the_added_N": "Al at 1.83, Al at 1.86, Al at 1.89, Al at 2.00 Å", "N_atoms_that_moved_over_1.2_angstrom_and_may_have_moved_the_defect": 2, "new_bonds_between_anions": ["N86–N105 at 1.56 Å"], "other_minima": [{"uncorrected_energy_over_this_in_hse06_ev": 0.14, "unpaired_electrons": 0}, {"uncorrected_energy_over_this_in_hse06_ev": 0.22, "unpaired_electrons": 0}], "unpaired_electrons_tried_in_either_method": [0, 2], "starts": {"HSE06": 4, "r²SCAN": 30}, "largest_force_ev_per_angstrom": 0.026, "relaxed_positions_of_atoms_that_moved_over_0.15_angstrom": {"Al6": [10.83, 5.03, 9.28], "Al7": [0.91, 8.45, 9.36], "Al10": [2.94, 5.07, 2.94], "Al22": [2.63, 6.46, 0.28], "Al23": [1.13, 3.56, 1.0], "Al26": [10.83, 10.24, 0.84], "Al29": [11.1, 4.5, 6.43], "Al39": [2.48, 9.67, 1.24], "Al40": [0.49, 6.66, 1.99], "Al44": [10.58, 0.3, 8.36], "Al45": [9.27, 2.4, 10.22], "Al46": [1.42, 9.31, 7.03], "Al48": [2.22, 6.36, 7.95], "Al50": [2.35, 0.89, 9.34], "N56": [3.53, 8.13, 0.7], "N63": [10.09, 0.81, 10.06], "N66": [1.44, 0.82, 7.66], "N69": [8.3, 4.98, 5.99], "N74": [1.91, 4.88, 4.48], "N78": [2.38, 8.2, 8.22], "N79": [10.51, 4.01, 0.2], "N84": [2.34, 2.66, 10.19], "N86": [10.99, 7.5, 0.39], "N88": [3.29, 5.5, 9.26], "N100": [10.11, 9.94, 4.8], "N102": [0.62, 2.51, 2.58], "N105": [0.91, 6.83, -0.51], "N109": [1.77, 5.37, 1.56]}}, {"charge": "−2", "unpaired_electrons": 1, "carriers": "on or beside the defect", "formation_energy_in_hse06_ev": 5.83, "formation_energy_in_r2scan_ev": 4.27, "correction_included_in_hse06_ev": 0.33, "bonds_of_the_added_N": "Al at 1.78, Al at 1.78, Al at 1.78 Å", "N_atoms_that_moved_over_1.2_angstrom_and_may_have_moved_the_defect": 2, "atoms_with_most_spin": [{"atom": "N105", "spin": 0.5, "from_the_added_atom_angstrom": 2.7, "bonds": "Al at 1.84, Al at 1.86, Al at 1.93, Al at 2.09 Å"}, {"atom": "N86", "spin": 0.32, "from_the_added_atom_angstrom": 3.2, "bonds": "Al at 1.83, Al at 1.87, Al at 1.93, Al at 2.07 Å"}], "other_minima": [{"uncorrected_energy_over_this_in_hse06_ev": 0.17, "unpaired_electrons": 1}], "unpaired_electrons_tried_in_either_method": [1], "starts": {"HSE06": 2, "r²SCAN": 32}, "largest_force_ev_per_angstrom": 0.021, "relaxed_positions_of_atoms_that_moved_over_0.15_angstrom": {"Al6": [10.83, 4.98, 9.31], "Al7": [0.88, 8.44, 9.41], "Al10": [2.87, 5.18, 2.87], "Al13": [0.57, 9.21, 4.09], "Al22": [2.63, 6.52, 0.23], "Al29": [11.13, 4.46, 6.39], "Al40": [0.6, 7.16, 1.94], "Al46": [1.43, 9.3, 7.06], "Al48": [2.15, 6.36, 8.01], "N56": [3.62, 8.19, 0.65], "N66": [1.46, 0.82, 7.64], "N69": [8.26, 4.97, 6.0], "N74": [1.89, 4.87, 4.45], "N75": [1.01, 4.59, 8.05], "N78": [2.4, 8.23, 8.22], "N86": [10.76, 8.07, 0.53], "N88": [3.3, 5.46, 9.26], "N100": [10.1, 9.96, 4.82], "N105": [1.0, 6.76, -0.77], "N109": [1.78, 5.86, 1.64]}}, {"charge": "−3", "unpaired_electrons": 0, "lowest_of_the_charges_tried_at_fermi_levels": "above 2.21 eV", "formation_energy_in_hse06_ev": 7.83, "formation_energy_in_r2scan_ev": 5.78, "correction_included_in_hse06_ev": 1.01, "bonds_of_the_added_N": "Al at 1.78, Al at 1.79, Al at 1.79 Å", "N_atoms_that_moved_over_1.2_angstrom_and_may_have_moved_the_defect": 2, "other_minima": [{"uncorrected_energy_over_this_in_hse06_ev": 0.34, "unpaired_electrons": 0}], "unpaired_electrons_tried_in_either_method": [0], "starts": {"HSE06": 3, "r²SCAN": 15}, "largest_force_ev_per_angstrom": 0.01, "relaxed_positions_of_atoms_that_moved_over_0.15_angstrom": {"Al6": [10.86, 4.96, 9.28], "Al7": [0.82, 8.39, 9.46], "Al10": [2.86, 5.21, 2.81], "Al13": [0.57, 9.2, 4.1], "Al22": [2.57, 6.51, 0.12], "Al28": [4.45, 7.62, 6.72], "Al29": [11.06, 4.39, 6.42], "Al46": [1.45, 9.3, 7.07], "Al48": [2.17, 6.41, 8.01], "N56": [3.62, 8.2, 0.63], "N66": [1.48, 0.82, 7.63], "N67": [0.36, 2.88, 5.59], "N69": [8.27, 4.95, 6.0], "N75": [0.86, 4.26, 8.07], "N76": [0.45, 7.41, 3.69], "N78": [2.5, 8.27, 8.17], "N86": [10.73, 8.14, 0.54], "N100": [10.1, 9.95, 4.82], "N105": [1.06, 6.72, -1.02], "N109": [1.76, 5.92, 1.59]}}]}